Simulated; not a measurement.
{"formula": "AgAl2O2(AsO4)", "space_group": "C2/c", "property": "band gap under pressure", "method": {"name": "r²SCAN, from cells of slightly less and more volume with the shape and atoms relaxed, at 0 K", "program": "dft", "known_error": "In our tests of r²SCAN on nine mostly stiff crystals without moments, the gap's dE/d ln V was on average 1.0 eV from the measured one and its dE/dP 7 meV per GPa, though a soft crystal's error per GPa can be many times that."}, "notes": ["The remaining notes are on the crystal's structure and ground state.", "r²SCAN puts Cu's and Ag's filled d levels too high, so such a compound's gap is typically 0.8 to 1.5 eV too narrow, and can close."], "caution": "Some of these results are doubtful; see the notes after them.", "values": {"gap_slope_with_pressure_meV_per_GPa": 1.7, "gap_slope_with_log_volume_eV": -0.16, "least_direct_gap_slope_with_log_volume_eV": 0.59, "hydrostatic_bulk_modulus_GPa": 99.2}, "structure": {"cell": {"a": 8.638, "b": 11.005, "c": 5.808, "beta": 114.14}, "sites": [["Ag", "4e", 0, 0.1026, 0.25], ["Al", "8f", 0.1266, 0.426, 0.1594], ["As", "4e", 0, 0.8036, 0.25], ["O", "8f", 0.0926, 0.2744, 0.0193], ["O", "8f", 0.1196, 0.4504, 0.4594], ["O", "8f", 0.1376, 0.1006, 0.7024]], "relaxed_in": "r²SCAN", "starting_structure": "a calculated one from the Alexandria database"}, "ground_state": {"method": "r²SCAN", "program": "dft", "energy_above_hull_meV_per_atom": 70, "band_gap_eV": 2.6, "magnetic_order": "none"}, "notes_on_the_results": {"notes": ["With 2% less and more volume (steps of 0.02 in ln V), and the shape and atoms relaxed, the pressure changes by +2.04 and −1.93 GPa, which is a bulk modulus of 99.2 GPa. Each 1% of volume changes a by 0.17%, b by 0.60% and c by 0.14%, and the angles too.", "The r²SCAN gap changes by +3 meV when squeezed and by −4 meV when stretched, so dE/d ln V is −0.16 eV and dE/dP is 1.7 meV per GPa.", "The least direct gap changes by −11 meV when squeezed and by +13 meV when stretched, so its dE/d ln V is 0.59 eV and its dE/dP is −5.9 meV per GPa.", "Its elastic constants didn't settle whether the structure is mechanically stable, and these results are for it with its symmetry kept.", "A slope of under 1 eV in the volume is within the method's error, so even its sign is unsure."]}, "run_times": {"this_property": ["r²SCAN relaxation in a fixed cell, 7 runs (20 atoms, 175 k-points): from 12 s (2 steps) to 60 s (6 steps) on 16 vCPUs (AMD EPYC), summing to 2.9 min.", "r²SCAN single point with band energies, 3 runs (20 atoms, 36 k-points, bands at 46 k-points): 6 to 7 s each on 16 vCPUs (AMD EPYC), summing to 20 s.", "Together these used 52 vCPU-minutes."]}}